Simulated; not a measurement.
{"material": "amorphous Hf₅₂Y₄₈ oxynitride with 43% N", "family": "amorphous high-κ oxides", "design": {"base": "Hf", "second": "Y", "second_percent": 48, "third": null, "third_percent": 0, "fourth": null, "fourth_percent": 0, "nitrogen": 43}, "nominal_atomic_percent": {"Hf": 21.24, "N": 25.44, "O": 33.72, "Y": 19.6}, "method": "One cell of this glass, which learned potentials quenched from the melt and DFT then relaxed. One cell's values scatter about the glass's. Springs kept the hot anions from pairing. So fast a quench leaves more disorder than a real glass has, and the composition may really crystallise or unmix. VASP then calculated the cells in r²SCAN+rVV10 at one k-point, without spin. A cell counts as relaxed if no force is over 0.15 eV/Å. A learned potential proposes how the ions follow a strain or a field, and directions in which it slides are pinned. That can leave one cell's modulus a fifth too high. The moduli are Voigt's averages, an upper bound. Neighbours are counted within 1.32 times the cation's usual distance to its three nearest anions, and their means are over the cations. The mean bond length averages each kind of bond's median. The formation energy is from the elements' crystals and molecules, whose runs had their own cutoff and k-meshes, with no correction. The electrons' responses are plain r²SCAN's. The spectrum is of independent electrons on a finer mesh, with the empty bands raised by HSE06's shift. Tauc's line is fitted where α is 30,000 to 200,000 per cm, and no gap is given where it ends well below the cells' lowest transitions. The index is at 633 nm, from ε∞ in a finite field, with that spectrum's dispersion.", "check_against_measurements": {"summary": "Against measurements on dense films and bulk glasses of oxides and oxynitrides, this method's mean error, and its root-mean-square error in a change, were: density 1% low and 5% (45 cases); Young's modulus 18% low and 21% (29 cases); index 1% high and 3% (34 cases); dielectric constant κ 3% low and 37% (76 cases); Tauc gap 13% low and 23% (31 cases, and 1 with no value). Over amorphous materials of all sorts, they were 1% high and 2% for 50 bond lengths, and 1% high and 13% for 53 coordination numbers. No formation energy or thermal conductivity was compared.", "properties": {"density": {"bar": "met", "least_change_taken_as_resolved": "12%"}, "Young's modulus": {"bar": "missed, with an error in a change of 21% (23% among films), against a bar of 11% and 64% for predicting no change", "least_change_taken_as_resolved": "26%"}, "refractive index": {"bar": "missed, with an error in a change of 4.1% among films, against a bar of 3.5% and 19% for predicting no change", "least_change_taken_as_resolved": "7%"}, "dielectric constant κ": {"bar": "missed, with an error in a change of 37% (45% among films), against a bar of 15% and 90% for predicting no change", "least_change_taken_as_resolved": "57%"}, "Tauc gap": {"bar": "missed, with an error in a change of 23%, against a bar of 9% and 39% for predicting no change", "least_change_taken_as_resolved": "26%"}, "mean bond length": {"bar": "missed, with an error in a change of 2.7% among films, against a bar of 2% and 22% for predicting no change", "least_change_taken_as_resolved": "4%"}, "mean coordination number": {"bar": "missed, with an error in a change of 13% (15% among films), against a bar of 10% and 69% for predicting no change", "least_change_taken_as_resolved": "17%"}}}, "atoms_in_the_cell": {"Hf": 21, "N": 25, "O": 33, "Y": 19}, "density_g_per_cm3": 7.596, "youngs_modulus_gpa": 135.31, "mean_coordination": 5.95, "mean_bond_length_angstrom": 2.242, "formation_energy_ev_per_atom": -2.885, "static_dielectric_constant": 23.77, "refractive_index": 2.323, "tauc_gap_ev": 3.418, "bulk_modulus_gpa": 117.804, "shear_modulus_gpa": 51.702, "electronic_dielectric_constant": 5.095, "hse06_gap_between_levels_at_gamma_ev": 3.506, "failures": [], "structure_from_the_learned_potential": {"cubic_cell_side_angstrom": 11.173, "positions_angstrom": {"Hf": [[11.153, 5.62, 9.328], [10.796, 3.133, 0.225], [9.775, 0.266, 1.88], [7.278, 9.005, 1.305], [4.277, 1.737, 7.621], [9.52, 4.418, 6.35], [4.41, 2.398, 2.183], [4.138, 9.012, 6.522], [6.041, 7.593, 4.603], [8.697, 6.17, 1.346], [0.915, 2.318, 3.051], [10.317, 1.254, 8.128], [2.143, 8.187, 9.66], [9.723, 1.427, 5.01], [8.031, 4.96, 9.816], [1.965, 2.644, 9.182], [7.635, 2.853, 2.145], [10.754, 5.089, 3.428], [7.404, 1.419, 7.365], [7.319, 10.765, 3.927], [9.056, 7.899, 3.924]], "N": [[8.167, 7.63, 11.129], [4.016, 3.966, 1.026], [11.024, 0.597, 3.632], [10.961, 0.171, 6.516], [5.98, 1.865, 0.716], [2.171, 8.733, 6.15], [5.891, 3.399, 3.187], [8.314, 1.307, 3.336], [2.151, 2.07, 7.257], [8.709, 0.153, 8.611], [9.092, 2.033, 0.776], [10.316, 6.896, 2.442], [7.86, 0.247, 5.822], [8.741, 9.715, 2.931], [1.133, 4.252, 10.108], [7.403, 7.106, 2.825], [7.723, 8.417, 5.47], [9.756, 4.966, 10.867], [0.589, 4.054, 1.927], [4.647, 8.989, 4.445], [9.142, 2.484, 6.952], [10.794, 3.281, 4.682], [0.845, 9.704, 9.282], [0.245, 1.698, 9.797], [5.297, 7.186, 6.563]], "O": [[0.667, 7.068, 10.722], [0.211, 4.801, 7.215], [6.126, 9.816, 10.763], [2.737, 9.213, 0.218], [1.599, 6.689, 8.281], [7.497, 3.132, 9.42], [8.888, 4.434, 2.637], [5.753, 2.366, 6.471], [10.55, 8.701, 5.219], [4.0, 11.007, 6.997], [3.689, 4.6, 6.309], [6.967, 4.879, 0.534], [6.312, 5.982, 9.052], [3.48, 0.495, 1.43], [1.26, 5.814, 4.712], [4.826, 6.013, 4.006], [8.54, 10.462, 0.4], [3.952, 3.465, 8.897], [2.998, 0.854, 9.561], [11.009, 9.948, 0.897], [2.701, 6.769, 2.07], [5.79, 1.156, 8.917], [7.528, 4.963, 6.095], [3.925, 8.552, 8.65], [6.049, 10.397, 2.398], [1.988, 9.088, 3.152], [9.167, 5.44, 8.188], [2.751, 2.539, 3.737], [5.349, 7.892, 1.247], [3.655, 6.412, 10.274], [9.803, 6.098, 5.153], [9.326, 8.138, 8.148], [0.502, 1.433, 1.276]], "Y": [[5.469, 7.777, 10.241], [9.706, 9.174, 10.107], [7.526, 6.871, 7.245], [1.445, 11.129, 11.111], [1.783, 3.758, 5.814], [5.363, 5.691, 1.961], [5.429, 3.555, 10.495], [2.298, 5.245, 0.597], [3.977, 5.896, 8.041], [5.624, 4.25, 5.239], [0.435, 7.102, 6.392], [1.807, 10.854, 7.659], [2.9, 7.163, 4.165], [4.739, 0.225, 10.792], [7.721, 1.018, 10.53], [9.161, 9.769, 6.726], [0.882, 10.112, 4.693], [4.006, 9.526, 2.204], [0.836, 8.109, 1.566]]}}, "structure_relaxed_by_dft": {"cubic_cell_side_angstrom": 11.135, "positions_angstrom": {"Hf": [[11.095, 5.638, 9.274], [10.732, 3.12, 0.224], [9.722, 0.272, 1.872], [7.261, 8.973, 1.291], [4.244, 1.74, 7.601], [9.497, 4.393, 6.315], [4.368, 2.379, 2.163], [4.141, 9.012, 6.531], [6.043, 7.57, 4.607], [8.653, 6.143, 1.306], [0.902, 2.312, 3.046], [10.284, 1.254, 8.113], [2.181, 8.155, 9.66], [9.664, 1.427, 4.99], [7.982, 4.862, 9.766], [1.948, 2.667, 9.152], [7.588, 2.88, 2.093], [10.71, 5.107, 3.417], [7.36, 1.407, 7.351], [7.248, 10.802, 3.875], [9.043, 7.887, 3.912]], "N": [[8.087, 7.576, 11.008], [3.969, 3.941, 0.996], [10.971, 0.595, 3.648], [10.94, 0.146, 6.518], [5.912, 1.839, 0.704], [2.175, 8.712, 6.18], [5.839, 3.382, 3.154], [8.282, 1.33, 3.298], [2.102, 2.082, 7.234], [8.687, 0.096, 8.566], [9.019, 2.008, 0.747], [10.273, 6.889, 2.411], [7.84, 0.241, 5.79], [8.654, 9.709, 2.936], [1.105, 4.272, 10.082], [7.374, 7.121, 2.767], [7.748, 8.314, 5.503], [9.707, 4.946, 10.823], [0.599, 4.047, 1.931], [4.656, 8.973, 4.452], [9.102, 2.459, 6.927], [10.746, 3.281, 4.668], [0.873, 9.685, 9.299], [0.248, 1.685, 9.791], [5.291, 7.181, 6.593]], "O": [[0.642, 7.086, 10.692], [0.199, 4.808, 7.204], [6.177, 9.822, 10.674], [2.732, 9.19, 0.258], [1.646, 6.673, 8.268], [7.473, 3.025, 9.348], [8.853, 4.434, 2.611], [5.72, 2.351, 6.44], [10.545, 8.716, 5.135], [3.957, 11.002, 6.935], [3.651, 4.642, 6.241], [6.942, 4.799, 0.548], [6.254, 5.854, 9.031], [3.405, 0.495, 1.459], [1.217, 5.818, 4.683], [4.847, 6.006, 3.995], [8.576, 10.379, 0.391], [3.929, 3.498, 8.831], [3.0, 0.906, 9.545], [11.0, 9.897, 0.934], [2.802, 6.742, 2.097], [5.741, 1.113, 8.876], [7.493, 4.936, 6.035], [3.937, 8.639, 8.663], [5.999, 10.38, 2.325], [1.997, 9.013, 3.201], [9.1, 5.362, 8.163], [2.734, 2.527, 3.752], [5.333, 7.9, 1.192], [3.653, 6.447, 10.267], [9.752, 6.093, 5.138], [9.64, 7.99, 8.022], [0.439, 1.427, 1.291]], "Y": [[5.521, 7.771, 10.165], [9.786, 9.09, 10.079], [7.527, 6.794, 7.218], [1.44, 11.11, 11.106], [1.759, 3.775, 5.782], [5.28, 5.723, 1.923], [5.392, 3.529, 10.444], [2.254, 5.237, 0.619], [3.969, 5.847, 8.033], [5.594, 4.213, 5.201], [0.364, 7.145, 6.439], [1.795, 10.798, 7.657], [2.9, 7.105, 4.233], [4.689, 0.18, 10.779], [7.649, 0.913, 10.488], [9.151, 9.724, 6.706], [0.928, 10.126, 4.694], [3.977, 9.454, 2.214], [0.868, 8.087, 1.59]]}}, "run_times": ["melt and quench on the learned potential PET-MAD-S 1.6 (with VASP's single points, to correct its pressure), 6 runs (98 to 100 atoms): 4,093 to 9,569 s each on 4 vCPUs (AMD EPYC, Intel Xeon).", "r²SCAN+rVV10 relaxation in VASP, 6 runs (98 to 100 atoms): 300 to 795 s each on 16 vCPUs (AMD EPYC, Intel Xeon).", "r²SCAN response to a field in VASP, 4 runs (98 atoms): 2,022 to 2,472 s each on 16 vCPUs (AMD EPYC).", "r²SCAN+rVV10 force constants in VASP, 4 runs (98 atoms): 550 to 705 s each on 16 vCPUs (AMD EPYC).", "r²SCAN+rVV10 elastic constants in VASP, 6 runs (98 to 100 atoms): 993 to 1,551 s each on 16 vCPUs (AMD EPYC).", "HSE06 levels in VASP, 4 runs (98 atoms): 280 to 391 s each on 16 vCPUs (AMD EPYC, Intel Xeon).", "r²SCAN optical spectrum in VASP, 4 runs (98 atoms): 837 to 1,169 s each on 16 vCPUs (AMD EPYC)."]}